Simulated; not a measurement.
{"formula": "ZrIn5", "space_group": "Cm", "property": "electric field gradients and quadrupole couplings", "method": {"name": "r²SCAN", "program": "dft", "known_error": "In our tests on 74 crystals, 83 quadrupole couplings of various elements lay typically 10% from the measured ones, and within 25% four times in five, though small ones can be far off."}, "notes": ["The gradients are for atoms at rest. Vzz is the tensor's principal value of largest size. A coupling is the size of eQVzz/h, for the isotope's tabulated quadrupole moment Q (Stone, IAEA, INDC(NDS)-0833, 2021). A site's number counts its element's sites in the structure's order.", "Spin–orbit coupling is left out, which can move the gradients at and beside In. In our tests it moved some heavy elements' by next to nothing, and Bi's in Bi₂Se₃ by over half."], "caution": "Some of these results are doubtful; see the notes after them.", "structure": {"cell": {"a": 11.862, "b": 3.29, "c": 8.13, "beta": 113.91}, "sites": [["Zr", "2a", 0, 0, 0], ["In", "2a", 0.0157, 0, 0.6213], ["In", "2a", 0.302, 0, 0.6974], ["In", "2a", 0.4244, 0, 0.2722], ["In", "2a", 0.6976, 0, 0.3399], ["In", "2a", 0.7183, 0, 0.9658]], "relaxed_in": "r²SCAN", "starting_structure": "a calculated one from the Alexandria database"}, "values": {"sites": {"Zr": {"Vzz_1e21_V_per_m2": -6.02, "asymmetry": 0.29, "isotope": "91Zr", "quadrupole_coupling_size_MHz": 25.6, "highest_NQR_line_MHz": 7.56}, "In1": {"Vzz_1e21_V_per_m2": -8.05, "asymmetry": 0.1, "Vzz_axis": "along c (towards a neighbouring Zr)", "isotope": "115In", "quadrupole_coupling_size_MHz": 150, "highest_NQR_line_MHz": 25.0}, "In2": {"Vzz_1e21_V_per_m2": -12.8, "asymmetry": 0.46, "Vzz_axis": "at 32° to its shortest bond (to Zr)", "isotope": "115In", "quadrupole_coupling_size_MHz": 238, "highest_NQR_line_MHz": 39.0}, "In3": {"Vzz_1e21_V_per_m2": -10.5, "asymmetry": 0.27, "Vzz_axis": "at 71° to its shortest bond (to In)", "isotope": "115In", "quadrupole_coupling_size_MHz": 195, "highest_NQR_line_MHz": 32.3}, "In4": {"Vzz_1e21_V_per_m2": -10.8, "asymmetry": 0.61, "Vzz_axis": "at 56° to its shortest bond (to In)", "isotope": "115In", "quadrupole_coupling_size_MHz": 202, "highest_NQR_line_MHz": 32.6}, "In5": {"Vzz_1e21_V_per_m2": -17.5, "asymmetry": 0.28, "Vzz_axis": "towards a neighbouring Zr", "isotope": "115In", "quadrupole_coupling_size_MHz": 326, "highest_NQR_line_MHz": 54.0}}}, "ground_state": {"method": "r²SCAN", "program": "dft", "energy_above_hull_meV_per_atom": 119, "magnetic_order": "none"}, "notes_on_the_results": {"notes": ["By Löwdin's projections, In2's p orbital along the axis of Vzz holds 0.77 electrons, and the two across it 0.58 each on average; In4's p orbital along the axis of Vzz holds 0.72 electrons, and the two across it 0.57 each on average; In5's p orbital along the axis of Vzz holds 0.81 electrons, and the two across it 0.58 each on average. These counts move charge from anions to cations, so they compare only between sites with like neighbours, and to about 0.03 electron. In our tests such counts followed large changes of a gradient, but not always those of about 10%.", "At Zr, a coarser mesh of k-points may change the gradient by up to a quarter, or by 0.04 × 10²¹ V/m² where it is small."]}, "run_times": {"this_property": ["r²SCAN single point with electric field gradients, 2 runs (6 atoms): 48 s (1,458 k-points) and 60 s (2,904 k-points) on 16 vCPUs (Intel Xeon).", "r²SCAN single point (6 atoms, 735 k-points): 16 s on 16 vCPUs (AMD EPYC).", "Together these used 33 vCPU-minutes."]}}